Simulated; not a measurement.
{"formula": "TlCeMgCl6", "space_group": "P-31c", "property": "magnetic ordering temperature, exchange couplings and magnons", "method": {"name": "r²SCAN+U (U = 1 eV on Ce) fit to collinear orders' energies, with a classical Monte Carlo", "program": "The DFT code and UppASD 6.0.2", "known_error": "Our tests had too few crystals with such spins to give its error."}, "notes": ["These values belong to the calculated collinear order, which may well not be the real one, and another order would have others.", "The couplings are from the energies of collinear orders, with the relaxed crystal held. 9 runs were made, in cells of up to 36 atoms. The k-meshes have 8 to 32 points.", "The remaining notes are on the crystal's structure and ground state.", "In our tests on UO₂, CeO₂ and CeF₃, the gap in r²SCAN+U was about 1 to 3 eV too narrow (against the measured gaps in Chen and Kaltsoyannis, J. Phys. Chem. C 126, 11426, 2022; Lukens et al., Chemical Science, 2023; and Itoh et al., Journal of Luminescence, 2009).", "r²SCAN+U can choose the wrong magnetic order, or give one to a crystal that really has none."], "caution": "Some of these results are doubtful; see the notes after them.", "structure": {"cell": {"a": 6.94, "c": 13.631}, "sites": [["Tl", "2b", 0, 0, 0], ["Ce", "2c", "1/3", "2/3", 0.25], ["Mg", "2d", "2/3", "1/3", 0.25], ["Cl", "12i", 0.0274, 0.3837, 0.6418]], "relaxed_in": "r²SCAN+U (U = 1 eV on Ce)", "starting_structure": "a calculated one from the Alexandria database"}, "values": {"curie_temperature_K": null}, "ground_state": {"method": "r²SCAN+U", "program": "dft", "energy_above_hull_meV_per_atom": 47, "magnetic_order": "ferromagnetic", "kind_of_order_is_decided_in_this_method": false}, "notes_on_the_results": {"notes": ["The fit is too poor for any of the figures below to be given as a value. Such a misfit comes from couplings of more than two spins, from orbitals that are filled differently in different orders, or from longer couplings than could be fitted.", "They are fitted to E = −Σ J e·e over pairs of unit vectors, so a positive J favours parallel spins. There are 2 couplings, out to 7.9 Å, which take in those of longer bonds. The fit misses the energies by 0.00 meV per spin, where those energies span 0.00 meV per spin. The spins are Ce 1.0 μB, by the orders' net moments. Spin–orbit coupling is left out, and the functional describes the f moments of Ce badly, so what follows may be far from the truth.", "No coupling reaches 0.01 meV, so its spins are as good as free, and there are no values.", "The remaining notes are on the crystal's structure and ground state.", "The magnetic order is undecided, since the lowest states are too close to rank with confidence."]}, "run_times": {"this_property": ["r²SCAN+U single point, 2 runs (18 atoms, 32 k-points, spin-polarised): 1.9 to 2.4 min each on 4 vCPUs (Intel Xeon).", "r²SCAN+U single point, 7 runs (36 atoms, spin-polarised): from 36 s (8 k-points) to 85 s (12 k-points) on 16 vCPUs (Intel Xeon), summing to 6.1 min.", "Together these used 1.9 vCPU-hours."]}}